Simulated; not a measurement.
{"formula": "HfZrPd4Zn2", "space_group": "P4/mmm", "property": "electric field gradients and quadrupole couplings", "method": {"name": "r²SCAN", "program": "our DFT code", "known_error": "In our tests on 74 crystals, 83 quadrupole couplings of various elements lay typically 10% from the measured ones, and within 25% four times in five, though small ones can be far off."}, "notes": ["The gradients are for atoms at rest. Vzz is the tensor's principal value of largest size. A coupling is the size of eQVzz/h, for the isotope's tabulated quadrupole moment Q (Stone, IAEA, INDC(NDS)-0833, 2021). A site's number counts its element's sites in the structure's order.", "Spin–orbit coupling is left out, which can move the gradients at and beside Hf. In our tests it moved some heavy elements' by next to nothing, and Bi's in Bi₂Se₃ by over half.", "The gradient at Pd is what is left of large parts that cancel. In our repeats of gradients over 0.3 × 10²¹ V/m² that passed our other checks, our DFT code's and VASP's sizes differed by over a quarter at 3 of 36 sites of Pd and 12 of 55 of Pt."], "caution": "Some of these results are doubtful; see the notes after them.", "values": {"sites": {"Hf": {"Vzz_1e21_V_per_m2": 0.81, "asymmetry": 0.0, "isotope": "177Hf", "quadrupole_coupling_size_MHz": 66.2, "highest_NQR_line_MHz": 14.2}, "Zr": {"Vzz_1e21_V_per_m2": 0.06, "asymmetry": 0.0, "isotope": "91Zr", "quadrupole_coupling_size_MHz": 0.236, "highest_NQR_line_MHz": 0.071}, "Pd": {"Vzz_1e21_V_per_m2": 0.15, "asymmetry": 0.77, "isotope": "105Pd", "quadrupole_coupling_size_MHz": 2.32, "highest_NQR_line_MHz": 0.636}, "Zn1": {"Vzz_1e21_V_per_m2": 0.19, "asymmetry": 0.0, "Vzz_axis": "along c", "isotope": "67Zn", "quadrupole_coupling_size_MHz": 0.557, "highest_NQR_line_MHz": 0.167}, "Zn2": {"Vzz_1e21_V_per_m2": -0.19, "asymmetry": 0.0, "Vzz_axis": "along c", "isotope": "67Zn", "quadrupole_coupling_size_MHz": 0.572, "highest_NQR_line_MHz": 0.172}}}, "structure": {"cell": {"a": 4.486, "c": 6.42}, "sites": [["Hf", "1a", 0, 0, 0], ["Zr", "1d", 0.5, 0.5, 0.5], ["Pd", "4i", 0, 0.5, 0.2469], ["Zn", "1b", 0, 0, 0.5], ["Zn", "1c", 0.5, 0.5, 0]], "relaxed_in": "r²SCAN", "starting_structure": "a calculated one from the Open Quantum Materials Database"}, "ground_state": {"method": "r²SCAN", "program": "our DFT code", "energy_above_hull_meV_per_atom": 29, "magnetic_order": "none"}, "notes_on_the_results": {"notes": ["At Zn2, a coarser mesh of k-points changes the gradient by 6%.", "At Hf, Zr and Pd, a coarser mesh of k-points may change the gradient by up to a quarter, or by 0.04 × 10²¹ V/m² where it is small.", "The remaining notes are on the crystal's structure and ground state.", "Started from a learned potential's guess instead, DFT relaxes the crystal into another form, with space group P4/mmm and 15.90 Å³ per atom, which is 21 meV per atom lower, and which the energy above the hull doesn't count."]}, "run_times": {"this_property": ["Our DFT code, r²SCAN single point with electric field gradients (8 atoms, 2,916 k-points): 20 s on 16 vCPUs (AMD EPYC).", "Our DFT code, r²SCAN single point with electric field gradients (8 atoms, 1,372 k-points): 33 s on 4 vCPUs (AMD EPYC).", "Together these used 7.5 vCPU-minutes."]}}